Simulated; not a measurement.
{"formula": "Cr2Rh5Ge", "space_group": "Pbam", "property": "orbital make-up of the electronic states", "method": {"name": "r²SCAN, with Löwdin's projections of the states", "program": "our DFT code", "known_error": "In our tests on 61 crystals, our DFT code and VASP agreed within 0.05 eV on a centre and 1 point on a share nine times in ten, but another choice of orbitals often changes a share by 10 to 60% of itself, and typically moves a centre by 0.1 eV, or by 0.3 for an early metal's d and 0.7 for a metal's p."}, "notes": ["Our DFT code projects the states on free atoms' orbitals, made orthogonal by Löwdin's method, and our own script averages over energy, so counts and shares are approximate.", "A shell's centre is the mean energy of the middle 80% of its filled states, over all its element's atoms, and its marks are the means around their 10% and 90% points. Its count includes its share of the bonds, so a formally empty shell has one too.", "Energies are from the Fermi level, and states are counted down to −12 eV, or −17 for Cr 3d, Ge 4s and Ge 4p. A shell may have gaps between its marks, so its centre is a mean and needn't be a level. Weight in a distant band can pull a mark far out, and the centre too.", "Densities of states are of both spins, and are converged to about 5%, except beside narrow peaks and in dips. Those at the Fermi level are averaged over about 0.1 eV, so beside a steep edge they take in its tail.", "The rest of the states lies in shells that aren't named, such as most elements' outer s, or in no orbital, as between the atoms. Most metals' empty p shells aren't projected on, so their neighbours' counts and shares take in part of that weight.", "The remaining notes are on the crystal's structure and ground state.", "r²SCAN puts the magnetic metals Cr, Fe and Co too low in energy beside many of their compounds, so one that has been made can seem unstable, most of all where that element is among its competing phases.", "r²SCAN can give a metal moments that are too large, or that the real one lacks, and can choose the wrong order."], "values": {"filled_shells": {"Cr 3d": {"electrons_per_atom": 4.8, "centre_eV": -2.27, "lower_mark_eV": -4.8, "upper_mark_eV": -0.5}, "Rh 4d": {"electrons_per_atom": 8.3, "centre_eV": -2.98, "lower_mark_eV": -5.1, "upper_mark_eV": -0.9}, "Ge 4s": {"electrons_per_atom": 1.3, "centre_eV": -9.86, "lower_mark_eV": -10.7, "upper_mark_eV": -4.0}, "Ge 4p": {"electrons_per_atom": 2.8, "centre_eV": -4.48, "lower_mark_eV": -6.3, "upper_mark_eV": -1.3}}, "states_at_the_fermi_level_per_eV_per_atom": 0.81, "mean_states_per_eV_per_atom_in_ranges_from_the_fermi_level": {"−1.5 to 0 eV": 1.1, "−0.3 to 0 eV": 0.81, "0 to 0.3 eV": 0.88, "0 to 1.5 eV": 0.62}, "shares_at_the_fermi_level_percent": {"Rh 4d": 67, "Cr 3d": 25, "Ge 4p": 2, "Ge 4s": 1, "the rest": 5}, "states_at_the_fermi_level_per_eV_per_atom_of_its_element": {"Cr 3d": 0.82, "Rh 4d": 0.88, "Ge 4s": 0.038, "Ge 4p": 0.12}}, "structure": {"cell": {"a": 5.313, "b": 10.53, "c": 3.901}, "sites": [["Cr", "4g", 0.1913, 0.1393, 0], ["Rh", "2b", 0, 0, 0.5], ["Rh", "4g", 0.1988, 0.3882, 0], ["Rh", "4h", 0.0548, 0.7455, 0.5], ["Ge", "2d", 0, 0.5, 0.5]], "relaxed_in": "r²SCAN", "starting_structure": "a guess, made by putting other elements into another crystal's structure, and relaxing or resizing it with learned potentials"}, "ground_state": {"method": "r²SCAN", "program": "our DFT code", "energy_above_hull_meV_per_atom": 7, "magnetic_order": "ferromagnetic"}, "notes_on_the_results": {"notes": ["Within 1.5 eV of the Fermi level the density of states, per eV and atom and averaged over about 0.1 eV, is highest (1.35) at −1.45 eV. Within 1.5 eV of the Fermi level it is lowest (0.44) at +0.95 eV."]}, "run_times": {"this_property": ["Our DFT code, r²SCAN single point with density of states (16 atoms, 252 k-points, 1,547-point k-mesh for the density of states, spin-polarised): 3.3 min on 16 vCPUs (Intel Xeon)."]}}